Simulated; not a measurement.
{"formula": "Fr5TlBr6", "space_group": "C2/m", "property": "relaxed structure and formation energy", "method": {"name": "r²SCAN+rVV10", "program": "our DFT code", "known_error": "On compounds with a large volume per atom in our tests, it missed measured formation enthalpies by 0.06 eV per atom and volumes by 1.7% on average."}, "notes": ["A learned potential took the relaxation's first steps, and DFT finished it. No distortion of lower symmetry was looked for, except any that an order of spins or orbitals brings, so the crystal may be unstable against one.", "The values with spin–orbit coupling rest on a further run, with no atom moved. All the others leave it out. In our tests on six compounds, our DFT code and VASP differed by 0.01 eV per atom on average in the coupling's effect on the formation energy.", "The hull is built from a list of measured and predicted phases of these elements, in the same method. Most of those were relaxed by a learned potential and then loosely by DFT, which in a few left the potential's cell as it was.", "A label such as Fr1 counts that element's sites, in the structure's order.", "The formation energy is relative to bcc Fr (a calculated form, as the solid has never been made), hcp Tl and solid Br₂.", "Our list of phases has no other structure of this formula, so none was compared.", "Nearly all the compounds of Fr from which the hull is built are copies of like elements' compounds, so a missing competing phase is likelier than usual.", "Francium has no stable isotope, so this crystal is radioactive.", "Without spin–orbit coupling, the gap in r²SCAN+rVV10 of a halide of Tl or Pb is typically about 10% too narrow."], "structure": {"cell": {"a": 8.871, "b": 15.328, "c": 8.846, "beta": 109.53}, "sites": [["Fr", "2a", 0, 0, 0], ["Fr", "4g", 0, 0.3272, 0], ["Fr", "4h", 0, 0.1645, 0.5], ["Tl", "2d", 0, 0.5, 0.5], ["Br", "4i", 0.2697, 0, 0.7443], ["Br", "8j", 0.2343, 0.3434, 0.7359]], "relaxed_in": "r²SCAN+rVV10", "before_relaxation": {"source": "a guess, made by putting other elements into another crystal's structure, with its cell estimated from like compounds, by learned potentials and a fit to DFT's volumes", "space_group": "C2/m", "cell": {"a": 9.007, "b": 15.587, "c": 8.983, "beta": 109.54}, "sites": [["Fr", "2a", 0, 0, 0], ["Fr", "4g", 0, 0.33, 0], ["Fr", "4h", 0, 0.1653, 0.5], ["Tl", "2d", 0, 0.5, 0.5], ["Br", "4i", 0.2647, 0, 0.7454], ["Br", "8j", 0.2386, 0.341, 0.7406]]}}, "values": {"formation_energy_eV_per_atom": -1.759, "energy_above_hull_meV_per_atom": 60, "band_gap_eV": 4.27, "gap_is_direct": false, "least_direct_gap_eV": 4.42, "density_g_per_cm3": 5.27, "volume_Å3_per_atom": 47.24, "magnetic_order": "none", "formation_energy_with_spin_orbit_eV_per_atom": -1.745, "band_gap_with_spin_orbit_eV": 4.18, "least_direct_gap_with_spin_orbit_eV": 4.18, "dimensions_of_bonding": 3, "is_polar": false, "nearest_neighbours_Å": {"Tl–Br": 3.4, "Fr–Br": 3.62}, "neighbours": {"Fr1": "6 Br (4 at 3.62 and 2 at 3.80 Å) [FrBr₆ octahedron, angles 83 to 97°]", "Fr2": "6 Br (2 at 3.62, 2 at 3.64 and 2 at 3.76 Å) [FrBr₆ octahedron, angles 83 to 94°]", "Fr3": "6 Br (2 at 3.64 and 4 at 3.65 Å) [FrBr₆ octahedron, angles 82 to 93°]", "Tl": "6 Br (4 at 3.40 and 2 at 3.43 Å) [TlBr₆ octahedron]", "Br1": "1 Tl at 3.43 Å and 5 Fr (2 at 3.64, 2 at 3.65 and 1 at 3.80 Å)", "Br2": "1 Tl at 3.40 Å and 5 Fr at 3.62 to 3.76 Å"}, "lowest_mixture_of_other_formulas": [{"formula": "FrBr", "space_group": "Pm-3m", "share_of_atoms": 0.833, "formation_energy_eV_per_atom": -1.992, "structure_is_by_analogy": true}, {"formula": "TlBr", "space_group": "Pm-3m", "share_of_atoms": 0.167, "formation_energy_eV_per_atom": -0.954, "structure_is_from": "the Materials Project"}], "energy_above_that_mixture_meV_per_atom": 60}, "notes_on_the_results": {"notes": ["The relaxed crystal is itself among the listed phases, one built by analogy with a form of Cs₅TlBr₆.", "No moments survive from a start with parallel spins.", "The band gap is indirect, from the zone-boundary point k = (0, 0, 0.5) to Γ. The least direct gap lies at Γ. Here k is in the reciprocal axes of the conventional cell."]}, "run_times": {"relaxation_and_ground_state": ["The learned potential PET-MAD, first guess at the structure, which DFT may not use (12 atoms): 12 s on 4 vCPUs (AMD EPYC).", "Our DFT code, r²SCAN+rVV10 single point (12 atoms, 3×3×3 k-mesh, spin-polarised): 45 s on 16 vCPUs (Intel Xeon).", "Our DFT code, r²SCAN+rVV10 single point (12 atoms, 18 k-points): 35 s on 4 vCPUs (Intel Xeon).", "Our DFT code, r²SCAN+rVV10 relaxation, 2 runs (12 atoms): 62 s (80 k-points, 2 steps) and 2.3 min (3×3×3 k-mesh, 12 steps) on 16 vCPUs (Intel Xeon).", "Our DFT code, r²SCAN+rVV10 single point with band energies, 2 runs (12 atoms, 3×3×3 k-mesh): 15 s (bands at 52 k-points) and 17 s (bands at 29 k-points) on 16 vCPUs.", "Our DFT code, r²SCAN+rVV10+SOC single point with band energies (12 atoms, 18 k-points, bands at 11 k-points): 2.5 min on 16 vCPUs (Intel Xeon).", "Together these used 2.0 vCPU-hours."]}}